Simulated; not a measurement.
{"film": "amorphous Ta₃N₅", "guest": "Li", "charge": "+1", "method": "Plane-wave PAW DFT in our DFT code, at Γ, in fixed periodic cells with one added atom of the guest. Many starts were proposed by a learned potential, and r²SCAN found every structure here, with a cutoff of 330 eV, coarse grids and a held total spin. Energies are single points at those structures, with a free spin and the program's search for lower electronic states, in r²SCAN, r²SCAN+rVV10 and PBEsol at 570 eV, and in HSE06 and DD-PBE0 at 510 eV. (The cutoffs are smooth, and the program's warnings quote their upper ends, 10% higher.) Another method may prefer another site, spin or path than r²SCAN's. DD-PBE0 is PBE0 with 1/ε∞ of exact exchange, here 0.11. A full shell with a wide gap was tested for a magnetic state only in r²SCAN. There is no spin–orbit coupling, and no thermal or zero-point term. A cell's highest filled and lowest empty Kohn–Sham levels are given where they lie at the guest, shifted for its images, which can put them outside the gap.", "cells": "The film is modelled by 5 periodic cells, with no surface, which were chosen from 8 for a low energy and a wide gap. They were quenched from the melt, with springs to keep hot anions from pairing: 3 by the learned potential NEP89, under 1 GPa, at a median of about 40 K/ps and 2 by the learned potential PET-MAD-S 1.6 at a median of about 300 K/ps. The learned potential PET-MAD-S 1.6 then annealed each briefly and kept whichever of 230 or more local disturbances lowered it, and r²SCAN+rVV10 relaxed it to zero stress. This record uses 2 of them.", "check_against_measurements": "This film and charge haven't been checked. In the method's main check, which it missed, singly charged ions' barriers in SiO₂ and As₂Se₃ were about a quarter too low. Six looser comparisons were from 56% too low to 31% too high, and four disputed or doubtful measurements were missed by factors of 2 to 9.", "known_errors": "Cells' barriers scatter by a median 21% of their mean. A missed chain leaves a barrier too high, and a missed site too low. Searched twice as hard from another seed, 11 barriers under 2.8 eV moved by a mean of 7% (37% at worst). Higher ones are usually too high: 11 moved by a mean of 12% (39% at worst), mostly downwards. The RPA, at r²SCAN's structures, differed from 113 full shells' barriers by a mean of 4%, and VASP's r²SCAN from 14 barriers by 1%. In cells four times as large, 9 barriers at charge +1 moved by a mean of 1.4%, and 3 other saddles weren't found again. Real films have rarer and deeper traps, and other defects, than a few small cells do.", "film_alone": {"atoms_in_a_cell": {"N": 70, "Ta": 42}, "density_g_per_cm3": 10.28, "r²SCAN_permittivity_at_Γ_as_a_median_of_three_cells": {"static": 42.15, "optical": 8.98}, "gap_at_Γ_eV": {"r²SCAN": 1.71, "r²SCAN+rVV10": 1.7, "PBEsol": 1.41, "HSE06": 2.33, "DD-PBE0": 2.14}}, "definitions": "A cell's barrier is the highest top on the lowest chain of hops found that takes the guest from its lowest site to a site at least 10 Å away, and counts from the lowest site. The search, in r²SCAN, pulled the guest from the low sites in many directions, ran elastic bands between some of them, converged the saddles that mattered, and relaxed to both sides of each. The other methods were run only at the first site and r²SCAN's one or two highest tops, so they can miss their own highest. It's that atom's own barrier, with no field and no other defect. The charge is the whole cell's, and the barrier has no correction for its images. The film's strain energy is that of its atoms as they stand, with the guest taken away, over the untouched film. Its lasting change compares the last site with the first, each emptied and relaxed. Two of the film's atoms count as bonded up to 0.33 Å over their covalent radii's sum, unless both are Si, Ge, B or P and they share two or more N, O or C neighbours. A bond is listed as broken or made only if their distance also changes by over 0.5 Å, and a metal's contacts with metals, Si or Ge aren't listed.", "this_charge's_mean_energy_over_the_stablest_at_mid-gap_eV": {"r²SCAN": 0.0, "HSE06": 0.0}, "mean_barrier_eV": {"r²SCAN+rVV10": 2.15, "PBEsol": 1.92, "HSE06": 2.1, "DD-PBE0": 2.08}, "methods_spread_percent_of_r²SCAN's": 11, "methods_agree_on_the_cells'_order": true, "rates": {"about": "log₁₀ of the rate a second of such a move, from each method's mean barrier, with an assumed prefactor of 10¹³ a second, no field, and the film and the charge unchanged. An error of 0.2 eV is 1.5 powers of ten at 400 °C.", "100 °C": {"r²SCAN": -15.6, "r²SCAN+rVV10": -16.0, "PBEsol": -12.9, "HSE06": -15.4, "DD-PBE0": -15.1, "r²SCAN's_slowest_and_fastest_cells": [-17.8, -13.6]}, "400 °C": {"r²SCAN": -2.9, "r²SCAN+rVV10": -3.1, "PBEsol": -1.4, "HSE06": -2.7, "DD-PBE0": -2.6, "r²SCAN's_slowest_and_fastest_cells": [-4.0, -1.8]}}, "by_cell": {"cell 1": {"search": "185 pulls and 17 bands met 34 sites and 8 converged saddles, in 5,605 force calls, of which the last 3,743 gained little or nothing.", "barrier_eV": {"r²SCAN+rVV10": 2.3, "PBEsol": 1.95, "HSE06": 2.18, "DD-PBE0": 2.16, "RPA on r²SCAN's orbitals, at Γ only, with a screening cutoff of 400 eV": 2.22}, "r²SCAN": {"lowest_site": {"film's_bonds_changed": "none", "neighbours_Å": "N 2.10, N 2.24, N 2.33", "guest's_Bader_charge_e": 0.91, "cell's_moment_μB": 0, "film's_strain_energy_eV": 0.3}, "highest_top": {"distance_from_the_lowest_site_Å": 8.7, "film's_bonds_changed_since_then": {"made": {"Ta–N": 1}}, "neighbours_Å": "N 1.86, N 1.93, N 2.10", "guest's_Bader_charge_e": 0.87, "cell's_moment_μB": 0, "film's_strain_energy_eV": 0.99}, "hops": [{"top_eV": 1.52, "top_is": "a site with next to no barrier beside it", "neighbours_at_the_top_Å": "N 1.95, N 1.98, N 2.03, N 2.42, Ta 2.64", "next_site_eV": 1.05, "neighbours_there_Å": "N 2.09, N 2.14, N 2.18, N 2.53, Ta 2.87", "guest_moves_Å": 4.5, "film's_largest_move_Å": 0.4, "lesser_sites_passed": 2}, {"top_eV": 1.36, "neighbours_at_the_top_Å": "N 1.77, N 1.98, N 2.28", "next_site_eV": 0.59, "neighbours_there_Å": "N 1.94, N 1.99, N 2.11, N 2.38", "guest_moves_Å": 4.0, "film's_largest_move_Å": 0.2}, {"neighbours_at_the_top_Å": "N 1.86, N 1.93, N 2.10", "next_site_eV": 0.0, "neighbours_there_Å": "N 2.10, N 2.24, N 2.33", "guest_moves_Å": 5.9, "film's_largest_move_Å": 0.2}], "film's_bonds_changed_at_the_end": "none", "lasting_change_in_the_film_eV": 0.0}}, "cell 2": {"search": "233 pulls and 20 bands met 42 sites and 19 converged saddles, in 7,609 force calls, of which the last 4,120 gained little or nothing.", "barrier_eV": {"r²SCAN": 1.97, "r²SCAN+rVV10": 2.0, "PBEsol": 1.89, "HSE06": 2.01, "DD-PBE0": 2.0}, "r²SCAN": {"lowest_site": {"film's_bonds_changed": {"broken": {"Ta–N": 2}, "made": {"Ta–N": 4}}, "neighbours_Å": "N 2.04, N 2.13, N 2.15, N 2.15, N 2.30", "guest's_Bader_charge_e": 0.89, "cell's_moment_μB": 0, "film's_strain_energy_eV": 0.42, "atoms_within_3.6_Å_of_the_guest_xyz": "N -1.66 -0.48 -1.09; N 1.77 0.35 1.14; N -0.87 -1.36 1.41; N -0.93 1.39 1.35; N 0.77 1.79 -1.23; Ta 1.06 2.29 1.00; Ta -1.61 -2.37 -0.10; Ta -2.08 0.18 2.32; N -0.20 -3.08 -1.44; N 1.63 -1.93 2.31; Ta 0.30 1.58 -3.03; Ta -3.42 0.79 -0.49; Ta 1.58 -0.05 3.22; N -2.52 2.46 -0.73"}, "highest_top": {"distance_from_the_lowest_site_Å": 6.2, "film's_bonds_changed_since_then": {"broken": {"Ta–N": 4}, "made": {"Ta–N": 2}}, "neighbours_Å": "N 1.86, N 2.11, N 2.16, N 2.18, N 2.31, Ta 2.49, Ta 2.59", "guest's_Bader_charge_e": 0.86, "cell's_moment_μB": 0, "film's_strain_energy_eV": 0.71, "atoms_within_3.6_Å_of_the_guest_xyz": "N -0.38 -1.46 -1.08; N -1.68 1.28 -0.09; N 1.25 -0.96 1.48; N 0.03 1.40 1.67; N 0.26 1.49 -1.74; Ta 0.17 2.48 0.03; Ta -0.99 -0.16 2.39; Ta 0.33 -2.58 0.45; Ta 0.56 -0.24 -2.60; N -1.29 -1.83 1.46; Ta 1.95 0.93 2.03; N 2.27 1.89 0.38; Ta -2.05 1.47 -2.02; N 2.29 -0.94 -2.13; N -1.56 -0.19 -3.12"}, "hops": [{"top_eV": 0.34, "neighbours_at_the_top_Å": "N 2.02, N 2.16", "next_site_eV": 0.08, "neighbours_there_Å": "N 2.08, N 2.11, N 2.14, N 2.15, N 2.23, Ta 2.69", "guest_moves_Å": 0.1, "film's_largest_move_Å": 0.6, "lesser_sites_passed": 2}, {"top_eV": 0.31, "neighbours_at_the_top_Å": "N 1.96, N 2.21, N 2.53", "next_site_eV": 0.14, "neighbours_there_Å": "N 1.94, N 2.08, N 2.13, N 2.15", "guest_moves_Å": 1.8, "film's_largest_move_Å": 0.7, "lesser_sites_passed": 1}, {"top_eV": 1.19, "neighbours_at_the_top_Å": "N 2.13, N 2.26, N 2.32, N 2.38", "next_site_eV": 0.91, "neighbours_there_Å": "N 2.00, N 2.15, N 2.19", "guest_moves_Å": 1.8, "film's_largest_move_Å": 1.3}, {"top_eV": 1.29, "neighbours_at_the_top_Å": "N 1.81, N 2.07, N 2.10, N 2.45", "next_site_eV": 1.0, "neighbours_there_Å": "N 1.94, N 1.97, N 2.00, N 2.09", "guest_moves_Å": 3.6, "film's_largest_move_Å": 0.3}, {"top_eV": 1.97, "neighbours_at_the_top_Å": "N 1.86, N 2.11, N 2.16, N 2.18, N 2.31, Ta 2.49, Ta 2.59", "next_site_eV": 1.0, "guest_moves_Å": 3.3, "film's_largest_move_Å": 1.4}, {"top_eV": 1.49, "neighbours_at_the_top_Å": "N 1.85, N 2.03, N 2.46, N 2.48, N 2.50, Ta 2.71, Ta 2.88", "next_site_eV": 0.14, "neighbours_there_Å": "N 2.04, N 2.06, N 2.21, N 2.44, N 2.46", "guest_moves_Å": 4.4, "film's_largest_move_Å": 0.3, "lesser_sites_passed": 1}], "film's_bonds_changed_at_the_end": {"broken": {"Ta–N": 4}, "made": {"Ta–N": 2}}, "lasting_change_in_the_film_eV": -0.05}}}, "doubts": ["Some of these results are doubtful; see the notes after them."], "notes_on_the_results": {"doubts": ["In cell 2 the guest leaves the film damaged, so a lower way probably exists, which may be a collective one."]}, "run_times": ["further relaxations at one charge, in r²SCAN at the searches' cutoff, in our DFT code (113 atoms): 98 s on one H200.", "a stretch of the search for hops, in r²SCAN at the searches' cutoff, in our DFT code (113 atoms): 616 s on one H200.", "bands that could complete a lower chain, in r²SCAN at the searches' cutoff, in our DFT code, 2 runs (113 atoms): 23 to 39 s each on one H100.", "single points in r²SCAN, with the search for lower states, in our DFT code, 6 runs (112 to 113 atoms): 197 to 2,074 s each on 8 vCPUs (AMD EPYC, AMD EPYC 9755, Intel Xeon).", "single points in r²SCAN, then r²SCAN+rVV10, then PBEsol, with the search for lower states, in our DFT code, 4 runs (113 atoms): 271 to 589 s each on 8 vCPUs (AMD EPYC, Intel Xeon).", "single points in HSE06, then DD-PBE0, with the search for lower states, in our DFT code, 2 runs (113 atoms): 598 to 743 s each on 16 vCPUs (AMD EPYC 9755, Intel Xeon).", "relaxations of the film with the guest taken out, in r²SCAN at the searches' cutoff, in our DFT code, 2 runs (112 atoms): 177 to 574 s each on 4 vCPUs (Intel Xeon).", "single point with r²SCAN, then the RPA, in our DFT code, 2 runs (113 atoms): 53 to 60 s each on one H100.", "further relaxations at one charge, in r²SCAN at the searches' cutoff, in our DFT code (113 atoms): 1,345 s on 8 vCPUs (AMD EPYC).", "a stretch of the search for hops, in r²SCAN at the searches' cutoff, in our DFT code, 2 runs (113 atoms): 909 to 7,614 s each on 16 vCPUs (AMD EPYC, Intel Xeon).", "single points in HSE06, then DD-PBE0, with the search for lower states, in our DFT code, 2 runs (113 atoms): 19 to 21 s each on one H100."]}